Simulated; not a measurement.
{"formula": "Mg2Zn2As3", "space_group": "C2/m", "property": "refractive index and optical absorption", "method": {"name": "r²SCAN by independent particles, moved to HSE06's gap, without excitons, local fields, phonons or spin–orbit coupling", "program": "dft", "known_error": "In our tests on 54 crystals with direct gaps over 1.2 eV, it missed the refractive index measured below the gap by 3% on average, while Abbe numbers were about a quarter too high, and absorption near the edge was often only half the measured."}, "notes": ["Local fields, which are strong in a molecule or a molecular ion, would lower the index most along its bonds, and can halve the birefringence.", "Coordinates of k are in the reciprocal axes of the conventional cell."], "caution": "Some of these results are doubtful; see the notes after them.", "structure": {"cell": {"a": 15.136, "b": 4.046, "c": 10.879, "beta": 124.88}, "sites": [["Mg", "4i", 0.1448, 0, 0.4865], ["Mg", "4i", 0.2359, 0, 0.8222], ["Zn", "4i", 0.0695, 0, 0.1474], ["Zn", "4i", 0.4372, 0, 0.1877], ["As", "4i", 0.1366, 0, 0.9828], ["As", "4i", 0.3572, 0, 0.6918], ["As", "4i", 0.4041, 0, 0.3871]], "relaxed_in": "r²SCAN", "starting_structure": "a guess, made by putting other elements into another crystal's structure, and relaxing or resizing it with learned potentials"}, "values": {"refractive_index_at_long_wavelengths": 3.61, "electronic_permittivity": 13.0, "refractive_index_at_589_nm": 4.11, "refractive_index_at_589_nm_by_polarisation": {"along b": 3.73, "at 10° from a": 4.16, "nearly perpendicular to the ab plane": 4.42}, "birefringence_at_long_wavelengths": 0.243, "birefringence_at_589_nm": 0.687, "abbe_number": null, "onset_of_direct_absorption_at_1_per_μm_eV": 0.85, "onset_above_band_gap_eV": 0.3, "onset_of_direct_absorption_at_10_per_μm_eV": 1.98, "direct_absorption_at_589_nm_per_μm": 12, "efficiency_of_an_ideal_solar_cell_0.5_μm_thick_by_direct_absorption_percent": 13.1}, "ground_state": {"method": "r²SCAN", "program": "dft", "energy_above_hull_meV_per_atom": 62, "magnetic_order": "none"}, "notes_on_the_results": {"notes": ["Every transition is moved up by 0.27 eV, which makes the least direct gap 0.70 eV, as in HSE06. The band gap in HSE06 is 0.55 eV, and without phonons nothing is absorbed between the two.", "The transition across r²SCAN's least direct gap, at the zone-boundary point k = (1, 0, −0.5), is weak: its Kane energy 2|p|²/m is 0.19 eV, as a mean over polarisations. The first transition at that point whose mean Kane energy is 1 eV or more lies 0.83 eV higher.", "Some polarisation reaches 1 per μm at 0.75 eV, and at 1.38 eV all of them do, a spread of 0.63 eV. The first polarisation lies along b and the last at 53° from c, 90° apart.", "Up to 8 eV, the mean ε₂, smoothed by 0.1 eV, has a peak of 20 at 4.2 eV.", "Light of 589 nm lies above the direct gap, so the index there is the real part of a complex one, which we haven't tested and which can change fast with the wavelength. The mean index rises by 0.3557 from 656 to 486 nm, for an Abbe number of 8.8, which doesn't count, since the crystal absorbs at or near those wavelengths.", "Sunlight (AM1.5G) offers 65.1 mA/cm² above the band gap of 0.55 eV, of which a film 500 nm thick on a mirror, with no reflection at its front, absorbs 51.4 by direct transitions. With only the radiative loss of a perfect absorber with that gap, a film's efficiency would be 13.1%.", "The onsets share the error of HSE06's gap. In our tests on 27 semiconductors to which it gave under 1 eV, HSE06 missed the measured gap by 0.2 eV on average.", "The remaining notes are on the crystal's structure and ground state.", "In r²SCAN, a gap as narrow as this crystal's is often half the real one, or less."]}, "run_times": {"this_property": ["HSE06 single point with band energies, 2 runs (14 atoms, 81 k-points): 40 s (bands at 9 k-points) and 40 s (bands at 5 k-points) on 16 vCPUs (AMD EPYC).", "r²SCAN single point with independent-particle optics (14 atoms, 135 k-points, 143 bands, k·p interpolation between the k-points): 78 s on 4 vCPUs (AMD EPYC).", "r²SCAN single point with independent-particle optics (14 atoms, 135 k-points, 1 k-point for the optics, 18 empty bands): 35 s on 4 vCPUs (AMD EPYC).", "Together these used 29 vCPU-minutes."]}}